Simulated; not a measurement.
{"formula": "MnFeB3", "space_group": "Cmcm", "property": "relaxed structure and formation energy", "method": {"name": "r²SCAN", "program": "dft", "known_error": "On magnetic metals in our tests, it missed measured formation enthalpies by 0.08 eV per atom and volumes by 2% on average. Its competing phases and elements may have used one too. Put on one zero, their energies agreed within 0.13 meV per atom in nine of ten, but about one magnetic run in fifty ended in another state."}, "notes": ["A learned potential took the relaxation's first steps, and DFT finished it. No distortion of lower symmetry was looked for, except any that an order of spins or orbitals brings, so the crystal may be unstable against one.", "The hull is built from a list of measured and predicted phases of these elements, in the same method. Most of those were relaxed by a learned potential and then loosely by DFT, which in a few left the potential's cell as it was.", "In our tests the cohesive energies of 22 transition metals missed by 0.4 eV per atom on average, and a compound carries its elements' errors in proportion.", "The states at the Fermi level are averaged over about 0.1 eV.", "A label such as B1 counts that element's sites, in the structure's order.", "Our list of phases has no other structure of this formula, so none was compared.", "r²SCAN puts the magnetic metals Cr, Fe and Co too low in energy beside many of their compounds, so one that has been made can seem unstable, most of all where that element is among its competing phases. In our tests, the formation energies of CoSb, Co₂P, Zr₂Co, HfCo₂, FeGe, FeSi and Cr₃Si lay about 0.1 to 0.2 eV per atom above measured ones, but those of Pt's alloys with Cr or Fe (CrPt₃, FePt, FePt₃ and Fe₃Pt) lay about as far below.", "r²SCAN can give a metal moments that are too large, or that the real one lacks, and can choose the wrong order."], "caution": "Some of these results are doubtful; see the notes after them.", "values": {"formation_energy_eV_per_atom": -0.29, "energy_above_hull_meV_per_atom": 31, "cohesive_energy_eV_per_atom": 5.58, "band_gap_eV": 0.0, "states_at_fermi_level_per_eV_per_atom": 0.25, "unenhanced_sommerfeld_coefficient_mJ_per_K2_per_mol_of_atoms": 0.59, "density_g_per_cm3": 6.04, "volume_Å3_per_atom": 7.88, "magnetic_order": "antiferromagnetic", "kind_of_order_is_decided_in_this_method": true, "net_moment_μB_per_formula_unit": 0.0, "dimensions_of_bonding": 3, "is_polar": false, "nearest_neighbours_Å": {"B–B": 1.73, "Fe–B": 2.11, "Mn–B": 2.26}, "neighbours": {"Mn": "12 B (8 at 2.26, 2 at 2.28 and 2 at 2.35 Å), 2 Fe at 2.80 Å and 6 Mn (2 at 2.94, 2 at 2.97 and 2 at 3.00 Å)", "Fe": "7 B (2 at 2.11, 4 at 2.16 and 1 at 2.20 Å), 8 Fe (4 at 2.67, 2 at 2.94 and 2 at 2.97 Å) and 2 Mn at 2.80 Å", "B1": "3 B (1 at 1.73 and 2 at 1.77 Å), 2 Fe at 2.11 Å and 4 Mn at 2.26 Å", "B2": "3 B at 1.73 Å and 6 Mn (4 at 2.26 and 2 at 2.28 Å)", "B3": "2 B at 1.77 Å (114° apart), 5 Fe (4 at 2.16 and 1 at 2.20 Å) and 2 Mn at 2.35 Å"}, "lowest_mixture_of_other_formulas": [{"formula": "MnFeB2", "space_group": "Amm2", "share_of_atoms": 0.533, "formation_energy_eV_per_atom": -0.387, "structure_is_from": "our own calculations"}, {"formula": "MnB4", "space_group": "Pnnm", "share_of_atoms": 0.333, "formation_energy_eV_per_atom": -0.236, "structure_is_from": "the Materials Project"}, {"formula": "FeB", "space_group": "Cmcm", "share_of_atoms": 0.133, "formation_energy_eV_per_atom": -0.265, "structure_is_from": "the Materials Project"}], "energy_above_that_mixture_meV_per_atom": 31}, "structure": {"cell": {"a": 2.939, "b": 18.027, "c": 2.974}, "sites": [["Mn", "4c", 0, 0.0722, 0.25], ["Fe", "4c", 0, 0.7959, 0.25], ["B", "4c", 0, 0.3796, 0.25], ["B", "4c", 0, 0.4756, 0.25], ["B", "4c", 0, 0.6739, 0.25]], "relaxed_in": "r²SCAN", "before_relaxation": {"source": "a calculated one from the Alexandria database", "space_group": "Cmcm", "cell": {"a": 2.928, "b": 17.814, "c": 2.958}, "sites": [["Mn", "4c", 0, 0.0727, 0.25], ["Fe", "4c", 0, 0.796, 0.25], ["B", "4c", 0, 0.3792, 0.25], ["B", "4c", 0, 0.4756, 0.25], ["B", "4c", 0, 0.6757, 0.25]]}}, "notes_on_the_results": {"notes": ["The formation energy is relative to antiferromagnetic δ-Mn (lower in r²SCAN than its usual form), ferromagnetic bcc Fe and α-rhombohedral B.", "In its magnetic order, a distortion shifts atoms by up to 0.03 Å, which is averaged out in the structure that is given.", "Its electrons could fill whole bands, but these overlap the next by at least 0.72 eV."]}, "run_times": {"relaxation_and_ground_state": ["The learned potential PET-OMat, first guess at the structure, which DFT may not use (10 atoms): 8 s on 4 vCPUs (Intel Xeon).", "r²SCAN single point, 32 runs: from 7 s (10 atoms, 630 k-points, light settings) to 1.8 min (20 atoms, 320 k-points, spin-polarised, light settings) on 4 vCPUs, summing to 16 min.", "r²SCAN single point (20 atoms, 616 k-points, spin-polarised): 3 s on one H100 GPU.", "r²SCAN relaxation, 3 runs (spin-polarised): from 44 s (20 atoms, 308 k-points, 6 steps) to 78 s (10 atoms, 640 k-points, 7 steps) on 4 vCPUs (Intel Xeon), summing to 3.3 min.", "r²SCAN relaxation, 2 runs (20 atoms, 240 k-points, spin-polarised): 16 s (6 steps) and 24 s (7 steps) on 16 vCPUs.", "r²SCAN single point with band energies, 2 runs (20 atoms, 616 k-points, spin-polarised): 4 s (bands at 30 k-points) and 4 s (bands at 396 k-points) on one H100 GPU.", "r²SCAN single point with band energies (20 atoms, 616 k-points, bands at 45 k-points, spin-polarised): 3.5 min on 4 vCPUs (AMD EPYC 7R43).", "Together these used 1.7 vCPU-hours and 11 s of an H100."]}}